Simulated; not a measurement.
{"formula": "Tl2Ba2CaCu2O8", "space_group": "I4/mmm", "property": "the elastic constants, and the bulk, shear and Young's moduli, in a hybrid", "method": {"name": "small strains in a hybrid, starting from the crystal as relaxed in PBE0", "program": "dft", "run_in": "PBE0", "as_run": ["The DFT code strained the relaxed crystal in PBE0. Its stresses aren't corrected for its coarse k-mesh, since we make no such correction for a magnetic insulator."], "in_general": "The crystal is strained slightly along each independent direction, in the hybrid that relaxed it and its own magnetic order. Each cell's atoms are relaxed on a coarse k-mesh, and r²SCAN's change of stress on a fine one corrects for that, except in a magnetic or correlated insulator, or where a strain nearly closes r²SCAN's gap. The moduli are Hill's means at 0 K. The DFT code relaxes the crystal and each strained cell's atoms, and gives the stresses. Our own scripts combine them and fit the constants."}, "notes": ["The DFT code strained the relaxed crystal in PBE0. Its stresses aren't corrected for its coarse k-mesh, since we make no such correction for a magnetic insulator."], "values": {"bulk_modulus_in_GPa": 94, "shear_modulus_in_GPa": 48, "Young's_modulus_in_GPa": 123}, "structure": {"cell": {"a": 3.865, "c": 29.953}, "sites": [["Tl", "4e", 0, 0, 0.2876], ["Ba", "4e", 0, 0, 0.1156], ["Ca", "2a", 0, 0, 0], ["Cu", "4e", 0, 0, 0.4487], ["O", "4e", 0, 0, 0.2206], ["O", "4e", 0, 0, 0.3532], ["O", "8g", 0, 0.5, 0.0523]], "relaxed_in": "PBE0", "starting_structure": "a calculated one from the Materials Project"}, "notes_on_the_results": {"notes": ["Elastic constants in GPa (atoms relaxed under strains of about 1%, x along a and y in the plane of a and b, averaged over magnetic domains): C₁₁ = 180, C₁₂ = 76.5, C₁₃ = 49.9, C₃₃ = 145, C₄₄ = 35.3, C₆₆ = 68.9.", "A polycrystal, by Hill's mean: bulk modulus 94.0 GPa, shear modulus 48.0 GPa, Young's modulus 123 GPa, Poisson's ratio 0.28."]}, "run_times": {"this_calculation": ["PBE0 relaxation in a fixed cell for the elastic constants, 4 runs (30 atoms, 20 k-points, spin-polarised): from 90 s (3 steps) to 3.3 min (5 steps) on 32 vCPUs (Intel Xeon), summing to 9.5 min.", "PBE0 relaxation in a fixed cell for the elastic constants, 3 runs (30 atoms, 20 k-points, spin-polarised): from 1.9 min (5 steps) to 3.5 min (6 steps) on 16 vCPUs, summing to 8.5 min.", "Together these used 7.3 vCPU-hours."]}}